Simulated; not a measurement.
{"formula": "AgHg2InTe4", "space_group": "I-42m", "property": "phonon spectrum", "method": {"name": "harmonic phonons by finite displacements in r²SCAN+rVV10", "program": "The DFT code for the forces and phonopy 4.13 for the interpolation, with our own scripts for the force constants and sums", "known_error": "In our tests on crystals that r²SCAN makes metals without moments, the entropy at 298 K was typically 2% from the measured one and at worst 13% too low (13 crystals), the highest optical frequency at Γ, without any longitudinal shift, typically 4% and at worst 14% (14), and the zone's boundary wasn't tested."}, "notes": ["The force constants are from frozen waves at 4 distinct wavevectors, on a superlattice that is at least 13 Å across. The softest waves were calculated again with more k-points.", "The electrons are smeared by 0.15 eV, which weakens any anomaly that comes from the Fermi surface.", "The sums over the modes are given whether or not the crystal survives to each temperature, and leave out anharmonicity, thermal expansion and the electrons' part.", "The k-points can move a metal's low modes far: in our tests a denser mesh raised one by half in one metal, and made a large imaginary one real in another.", "An instability that the Fermi surface causes between the calculated wavevectors could be missed, as could a weak one to a uniform strain.", "The Debye temperature is that of a Debye spectrum with the same mean frequency, and can lie far from the usual one, which rests on the sound waves.", "The dispersion's lines are in the reciprocal axes of the conventional cell, and run from Γ up to the wave that doubles the primitive cell. A point with * is interpolated, which is least sure for the lowest branches, and can make a real mode imaginary.", "Wavevectors q are in the reciprocal axes of the conventional cell.", "The values leave out spin–orbit coupling.", "The remaining notes are on the crystal's structure and ground state.", "r²SCAN+rVV10 puts Cu's and Ag's filled d levels too high, so such a compound's gap is typically 0.6 to 1.1 eV too narrow, and can close."], "caution": "Some of these results are doubtful; see the notes after them.", "structure": {"cell": {"a": 6.5, "c": 12.903}, "sites": [["Ag", "2a", 0, 0, 0], ["Hg", "4d", 0, 0.5, 0.25], ["In", "2b", 0, 0, 0.5], ["Te", "8i", 0.2475, 0.2475, 0.1223]], "relaxed_in": "r²SCAN+rVV10", "starting_structure": "a calculated one, made by putting other elements into a structure from the Materials Project or the Crystallography Open Database and relaxing it with the learned potential PET-OMat"}, "values": {"has_imaginary_modes": false, "highest_frequency_cm-1": 171, "optical_frequencies_at_gamma_cm-1": [19, 19, 22, 36, 36, 46, 95, 95, 98, 120, 120, 121, 123, 127, 133, 138, 138, 144, 165, 166, 166], "frequencies_at_zone_boundary_cm-1": {"q = (0, 0, 1)": [11, 19, 19, 21, 21, 33, 33, 37, 62, 75, 100, 100, 122, 122, 130, 131, 133, 134, 135, 136, 136, 167, 167, 171], "q = (1/2, 1/2, 0)": [17, 18, 21, 24, 25, 31, 34, 40, 80, 85, 88, 91, 119, 122, 126, 127, 128, 133, 136, 140, 141, 166, 166, 168], "q = (1/2, 0, 1/2)": [23, 25, 26, 26, 29, 33, 42, 45, 72, 72, 90, 93, 121, 125, 126, 128, 128, 135, 136, 138, 142, 161, 171, 171]}, "dispersion_cm-1": {"(ζ, 0, 0)": {"ζ = 0": [0, 0, 0, 19, 19, 22, 36, 36, 46, 95, 95, 98, 120, 120, 121, 123, 127, 133, 138, 138, 144, 165, 166, 166], "ζ = 1/4*": [17, 20, 21, 23, 26, 33, 37, 38, 46, 90, 93, 97, 120, 122, 123, 127, 127, 131, 137, 137, 144, 162, 168, 169], "ζ = 1/2*": [23, 24, 26, 27, 29, 32, 41, 47, 67, 78, 85, 96, 120, 124, 127, 128, 129, 132, 136, 140, 141, 161, 171, 171], "ζ = 3/4*": [17, 21, 25, 26, 27, 34, 36, 43, 65, 76, 90, 99, 123, 123, 126, 132, 132, 133, 136, 136, 140, 165, 169, 171], "ζ = 1": [11, 19, 19, 21, 21, 33, 33, 37, 62, 75, 100, 100, 122, 122, 130, 131, 133, 134, 135, 136, 136, 167, 167, 171]}, "(ζ, ζ, 0)": {"ζ = 0": [0, 0, 0, 19, 19, 22, 36, 36, 46, 95, 95, 98, 120, 120, 121, 123, 127, 133, 138, 138, 144, 165, 166, 166], "ζ = 1/8*": [14, 14, 20, 21, 22, 28, 35, 36, 46, 92, 94, 98, 119, 121, 122, 126, 128, 131, 136, 139, 144, 163, 166, 168], "ζ = 1/4*": [20, 22, 23, 25, 26, 33, 33, 44, 52, 88, 92, 96, 121, 121, 123, 128, 128, 132, 135, 140, 142, 163, 167, 170], "ζ = 3/8*": [20, 21, 21, 25, 30, 31, 34, 39, 69, 86, 91, 93, 120, 123, 123, 128, 129, 132, 138, 139, 141, 164, 168, 168], "ζ = 1/2": [17, 18, 21, 24, 25, 31, 34, 40, 80, 85, 88, 91, 119, 122, 126, 127, 128, 133, 136, 140, 141, 166, 166, 168]}, "(0, 0, ζ)": {"ζ = 0": [0, 0, 0, 19, 19, 22, 36, 36, 46, 95, 95, 98, 120, 120, 121, 123, 127, 133, 138, 138, 144, 165, 166, 166], "ζ = 1/4*": [8, 8, 19, 20, 20, 21, 35, 35, 45, 95, 95, 96, 121, 121, 121, 124, 126, 135, 137, 137, 143, 166, 166, 166], "ζ = 1/2*": [15, 15, 18, 22, 22, 32, 32, 36, 42, 90, 97, 97, 121, 121, 124, 126, 128, 137, 137, 137, 140, 166, 166, 168], "ζ = 3/4*": [13, 19, 19, 21, 21, 32, 32, 38, 53, 81, 99, 99, 122, 122, 127, 129, 132, 136, 136, 136, 137, 167, 167, 170], "ζ = 1": [11, 19, 19, 21, 21, 33, 33, 37, 62, 75, 100, 100, 122, 122, 130, 131, 133, 134, 135, 136, 136, 167, 167, 171]}}, "density_of_states": {"bin_width_cm-1": 10, "percent_of_modes": [0, 3, 18, 9, 4, 1, 1, 2, 6, 6, 0, 0, 19, 14, 4, 0, 10, 3]}, "mean_frequency_cm-1": 93, "mean_frequency_by_element_cm-1": {"Ag": 80, "Hg": 58, "In": 114, "Te": 109}, "debye_temperature_of_the_mean_frequency_K": 179, "widest_gap_cm-1": 19, "branch_groups": [{"branches": 12, "range_cm-1": [0, 100], "kinetic_energy_percent": {"Hg": 41, "Te": 31, "Ag": 17, "In": 12}}, {"branches": 9, "range_cm-1": [119, 144], "kinetic_energy_percent": {"Te": 76, "Hg": 12, "Ag": 10}}, {"branches": 3, "range_cm-1": [161, 171], "kinetic_energy_percent": {"In": 51, "Te": 49}}], "zero_point_energy_meV_per_atom": 17.3, "vibrational_free_energy_meV_per_atom": {"50 K": 14, "100 K": 4, "200 K": -31, "298 K": -79, "600 K": -268, "1000 K": -579}, "vibrational_entropy_J_per_K_mol_atoms": {"50 K": 13.2, "100 K": 25.6, "200 K": 41.3, "298 K": 50.9, "600 K": 68.1, "1000 K": 80.8}, "isochoric_heat_capacity_J_per_K_mol_atoms": {"50 K": 14.3, "100 K": 20.9, "200 K": 23.8, "298 K": 24.4, "600 K": 24.8, "1000 K": 24.9}, "isochoric_specific_heat_at_298_K_J_per_g_K": 0.172, "mean_on_site_force_constant_N_per_m": {"Ag": 52, "Hg": 61, "In": 111, "Te": 105}, "rms_displacement_along_one_axis_at_298_K_Å": {"Ag": 0.189, "Hg": 0.197, "In": 0.14, "Te": 0.144}, "rms_displacement_along_one_axis_at_0_K_Å": {"Ag": 0.055, "Hg": 0.049, "In": 0.045, "Te": 0.043}, "rms_displacement_by_axis_at_298_K_Å": {"Ag": {"c": 0.182, "perpendicular to c": 0.192}, "Hg": {"c": 0.203, "perpendicular to c": 0.193}, "In": {"c": 0.134, "perpendicular to c": 0.143}, "Te": {"c": 0.145, "perpendicular to c": 0.144}}}, "ground_state": {"method": "r²SCAN+rVV10", "program": "dft", "energy_above_hull_meV_per_atom": 1, "magnetic_order": "none"}, "notes_on_the_results": {"notes": ["The zone's boundary is listed only where a wave doubles the cell. The softest mode there has 78% of its kinetic energy on Hg and 22% on Te. Hg moves furthest.", "It's calculated as a metal, without LO–TO splitting, so if the real crystal has a gap, the top of each band of modes may be too low."]}, "run_times": {"this_property": ["r²SCAN+rVV10 single point (8 atoms, 8×8×8 k-mesh): 46 s on 4 vCPUs (AMD EPYC).", "r²SCAN+rVV10 single point, 47 runs: from 30 s (8 atoms, 1,024 k-points) to 3.4 min (16 atoms, 512 k-points) on 16 vCPUs (AMD EPYC), summing to 82 min.", "phonopy, phonon spectrum and thermal properties from given force constants (8 atoms): 2 s on 4 vCPUs (AMD EPYC).", "phonopy, phonon density of states from given force constants (8 atoms): 2 s on 4 vCPUs (AMD EPYC).", "phonopy, phonon dispersion from given force constants (8 atoms): 1 s on 4 vCPUs (AMD EPYC).", "Together these used 22 vCPU-hours."]}}